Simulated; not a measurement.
{"formula": "SiP2", "space_group": "Pnma", "property": "infrared spectrum", "method": {"name": "r²SCAN+rVV10, from the harmonic vibrations at Γ and the Born charges, with the response to a field in r²SCAN", "program": "dft", "known_error": "In our tests of r²SCAN on 200 measured infrared and Raman lines of 41 crystals, half of the frequencies were within 1.6% and nine in ten within 7%, soft ones worst, but no intensity was compared with a measurement."}, "notes": ["By symmetry, the optical modes are 12Ag + 6B1g + 12B2g + 6B3g, seen in Raman spectra alone; 11B1u + 5B2u + 11B3u, seen in infrared spectra alone; and 6Au, seen in neither.", "Only a few kinds of bond are examined in naming a mode's motion, so it may also stretch others.", "The lines are at their harmonic, transverse frequencies. Stability away from Γ wasn't calculated. Intensities are areas, averaged over directions and for a mole of the formula as it's written. A relative one has the largest as 100, and is null where symmetry forbids the line. Brackets give the direction of the field that is absorbed. Only the main shares of the kinetic energy are given.", "The remaining notes are on the crystal's structure and ground state.", "The gap in r²SCAN+rVV10 is typically 20 to 30% too narrow, by our tests."], "values": {"infrared_active_lines": 27, "strongest_line_cm-1": 492, "its_intensity_km_per_mol": 182, "total_intensity_km_per_mol": 508, "highest_polar_longitudinal_frequency_cm-1": 544, "lines": [{"frequency_cm-1": 32, "symmetry": "B1g", "relative_intensity": null, "raman_active": true, "kinetic_energy": "P 69%, Si 31%"}, {"frequency_cm-1": 42, "symmetry": "Ag", "relative_intensity": null, "raman_active": true, "kinetic_energy": "P 67%, Si 33%"}, {"frequency_cm-1": 61, "symmetry": "B2g", "relative_intensity": null, "raman_active": true, "kinetic_energy": "P 69%, Si 31%"}, {"frequency_cm-1": 78, "symmetry": "Ag", "relative_intensity": null, "raman_active": true, "kinetic_energy": "P 73%, Si 27%"}, {"frequency_cm-1": 79, "symmetry": "B3u (∥ a)", "relative_intensity": 0, "raman_active": false, "kinetic_energy": "P 73%, Si 27%"}, {"frequency_cm-1": 94, "symmetry": "B3g", "relative_intensity": null, "raman_active": true, "kinetic_energy": "P 80%, Si 20%"}, {"frequency_cm-1": 97, "symmetry": "Au", "relative_intensity": null, "raman_active": false, "kinetic_energy": "P 80%, Si 20%"}, {"frequency_cm-1": 100, "symmetry": "B2g", "relative_intensity": null, "raman_active": true, "kinetic_energy": "P 70%, Si 30%"}, {"frequency_cm-1": 102, "symmetry": "B1u (∥ c)", "relative_intensity": 0, "raman_active": false, "kinetic_energy": "P 73%, Si 27%"}, {"frequency_cm-1": 116, "symmetry": "Ag", "relative_intensity": null, "raman_active": true, "kinetic_energy": "P 72%, Si 28%"}, {"frequency_cm-1": 119, "symmetry": "B3u (∥ a)", "relative_intensity": 0, "raman_active": false, "kinetic_energy": "P 70%, Si 30%"}, {"frequency_cm-1": 130, "symmetry": "B1u (∥ c)", "relative_intensity": 0, "raman_active": false, "kinetic_energy": "P 77%, Si 23%"}, {"frequency_cm-1": 138, "symmetry": "B2g", "relative_intensity": null, "raman_active": true, "kinetic_energy": "P 80%, Si 20%"}, {"frequency_cm-1": 149, "symmetry": "B2u (∥ b)", "relative_intensity": 0, "raman_active": false, "kinetic_energy": "P 85%, Si 15%"}, {"frequency_cm-1": 151, "symmetry": "B1g", "relative_intensity": null, "raman_active": true, "kinetic_energy": "P 84%, Si 16%"}, {"frequency_cm-1": 152, "symmetry": "Au", "relative_intensity": null, "raman_active": false, "kinetic_energy": "P 56%, Si 44%"}, {"frequency_cm-1": 154, "symmetry": "B3g", "relative_intensity": null, "raman_active": true, "kinetic_energy": "P 57%, Si 43%"}, {"frequency_cm-1": 159, "symmetry": "Au", "relative_intensity": null, "raman_active": false, "kinetic_energy": "P 72%, Si 28%"}, {"frequency_cm-1": 162, "symmetry": "B3g", "relative_intensity": null, "raman_active": true, "kinetic_energy": "P 70%, Si 30%"}, {"frequency_cm-1": 177, "symmetry": "B2u (∥ b)", "relative_intensity": 0, "raman_active": false, "kinetic_energy": "P 55%, Si 45%"}, {"frequency_cm-1": 177, "symmetry": "B1g", "relative_intensity": null, "raman_active": true, "kinetic_energy": "P 54%, Si 46%"}, {"frequency_cm-1": 207, "symmetry": "B2g", "relative_intensity": null, "raman_active": true, "kinetic_energy": "P 63%, Si 37%"}, {"frequency_cm-1": 211, "symmetry": "B1u (∥ c)", "relative_intensity": 0, "raman_active": false, "kinetic_energy": "P 61%, Si 39%"}, {"frequency_cm-1": 219, "symmetry": "B3u (∥ a)", "relative_intensity": 0, "raman_active": false, "kinetic_energy": "P 76%, Si 24%"}, {"frequency_cm-1": 221, "symmetry": "Ag", "relative_intensity": null, "raman_active": true, "kinetic_energy": "P 68%, Si 32%"}, {"frequency_cm-1": 223, "symmetry": "B3u (∥ a)", "relative_intensity": 6, "raman_active": false, "kinetic_energy": "P 69%, Si 31%"}, {"frequency_cm-1": 230, "symmetry": "B1u (∥ c)", "relative_intensity": 0, "raman_active": false, "kinetic_energy": "P 77%, Si 23%"}, {"frequency_cm-1": 231, "symmetry": "B2g", "relative_intensity": null, "raman_active": true, "kinetic_energy": "P 75%, Si 25%"}, {"frequency_cm-1": 232, "symmetry": "Ag", "relative_intensity": null, "raman_active": true, "kinetic_energy": "P 78%, Si 22%"}, {"frequency_cm-1": 302, "symmetry": "B3u (∥ a)", "relative_intensity": 0, "raman_active": false, "kinetic_energy": "P 96%"}, {"frequency_cm-1": 305, "symmetry": "Ag", "relative_intensity": null, "raman_active": true, "kinetic_energy": "P 96%"}, {"frequency_cm-1": 311, "symmetry": "B1u (∥ c)", "relative_intensity": 0, "raman_active": false, "kinetic_energy": "P 95%"}, {"frequency_cm-1": 315, "symmetry": "B2g", "relative_intensity": null, "raman_active": true, "kinetic_energy": "P 95%"}, {"frequency_cm-1": 329, "symmetry": "B2g", "relative_intensity": null, "raman_active": true, "kinetic_energy": "P 97%"}, {"frequency_cm-1": 334, "symmetry": "B1u (∥ c)", "relative_intensity": 1, "raman_active": false, "kinetic_energy": "P 95%"}, {"frequency_cm-1": 361, "symmetry": "Ag", "relative_intensity": null, "raman_active": true, "kinetic_energy": "P 99%"}, {"frequency_cm-1": 362, "symmetry": "B3u (∥ a)", "relative_intensity": 1, "raman_active": false, "kinetic_energy": "P 99%"}, {"frequency_cm-1": 401, "symmetry": "B3g", "relative_intensity": null, "raman_active": true, "kinetic_energy": "P 100%", "motion": "stretches P–P"}, {"frequency_cm-1": 401, "symmetry": "B2u (∥ b)", "relative_intensity": 0, "raman_active": false, "kinetic_energy": "P 100%", "motion": "stretches P–P"}, {"frequency_cm-1": 401, "symmetry": "B1g", "relative_intensity": null, "raman_active": true, "kinetic_energy": "P 100%", "motion": "stretches P–P"}, {"frequency_cm-1": 401, "symmetry": "Au", "relative_intensity": null, "raman_active": false, "kinetic_energy": "P 100%", "motion": "stretches P–P"}, {"frequency_cm-1": 436, "symmetry": "B3u (∥ a)", "relative_intensity": 6, "raman_active": false, "kinetic_energy": "P 76%, Si 24%", "motion": "stretches P–P"}, {"frequency_cm-1": 437, "symmetry": "Ag", "relative_intensity": null, "raman_active": true, "kinetic_energy": "P 78%, Si 22%", "motion": "stretches P–P"}, {"frequency_cm-1": 439, "symmetry": "B1u (∥ c)", "relative_intensity": 7, "raman_active": false, "kinetic_energy": "P 66%, Si 34%", "motion": "stretches Si–P"}, {"frequency_cm-1": 442, "symmetry": "B2g", "relative_intensity": null, "raman_active": true, "kinetic_energy": "P 68%, Si 32%", "motion": "stretches Si–P and P–P"}, {"frequency_cm-1": 455, "symmetry": "B1u (∥ c)", "relative_intensity": 3, "raman_active": false, "kinetic_energy": "P 74%, Si 26%"}, {"frequency_cm-1": 456, "symmetry": "B2g", "relative_intensity": null, "raman_active": true, "kinetic_energy": "P 72%, Si 28%", "motion": "stretches Si–P and P–P"}, {"frequency_cm-1": 464, "symmetry": "B2u (∥ b)", "relative_intensity": 16, "raman_active": false, "kinetic_energy": "Si 53%, P 47%", "motion": "stretches Si–P"}, {"frequency_cm-1": 464, "symmetry": "B1g", "relative_intensity": null, "raman_active": true, "kinetic_energy": "Si 53%, P 47%", "motion": "stretches Si–P"}, {"frequency_cm-1": 466, "symmetry": "Ag", "relative_intensity": null, "raman_active": true, "kinetic_energy": "Si 55%, P 45%", "motion": "stretches Si–P"}, {"frequency_cm-1": 466, "symmetry": "B3u (∥ a)", "relative_intensity": 2, "raman_active": false, "kinetic_energy": "Si 54%, P 46%", "motion": "stretches Si–P"}, {"frequency_cm-1": 467, "symmetry": "Au", "relative_intensity": null, "raman_active": false, "kinetic_energy": "Si 54%, P 46%", "motion": "stretches Si–P"}, {"frequency_cm-1": 468, "symmetry": "B3g", "relative_intensity": null, "raman_active": true, "kinetic_energy": "Si 53%, P 47%", "motion": "stretches Si–P"}, {"frequency_cm-1": 479, "symmetry": "Ag", "relative_intensity": null, "raman_active": true, "kinetic_energy": "Si 50%, P 50%", "motion": "stretches Si–P"}, {"frequency_cm-1": 479, "symmetry": "B3u (∥ a)", "relative_intensity": 16, "raman_active": false, "kinetic_energy": "Si 50%, P 50%", "motion": "stretches Si–P"}, {"frequency_cm-1": 487, "symmetry": "Au", "relative_intensity": null, "raman_active": false, "kinetic_energy": "Si 53%, P 47%", "motion": "stretches Si–P"}, {"frequency_cm-1": 488, "symmetry": "B3g", "relative_intensity": null, "raman_active": true, "kinetic_energy": "Si 53%, P 47%", "motion": "stretches Si–P"}, {"frequency_cm-1": 492, "symmetry": "B2u (∥ b)", "relative_intensity": 100, "raman_active": false, "kinetic_energy": "Si 55%, P 45%", "motion": "stretches Si–P"}, {"frequency_cm-1": 493, "symmetry": "B1g", "relative_intensity": null, "raman_active": true, "kinetic_energy": "Si 55%, P 45%", "motion": "stretches Si–P"}, {"frequency_cm-1": 497, "symmetry": "Ag", "relative_intensity": null, "raman_active": true, "kinetic_energy": "Si 58%, P 42%", "motion": "stretches Si–P"}, {"frequency_cm-1": 499, "symmetry": "B1u (∥ c)", "relative_intensity": 9, "raman_active": false, "kinetic_energy": "Si 63%, P 37%", "motion": "stretches Si–P"}, {"frequency_cm-1": 499, "symmetry": "B3u (∥ a)", "relative_intensity": 62, "raman_active": false, "kinetic_energy": "Si 58%, P 42%", "motion": "stretches Si–P"}, {"frequency_cm-1": 503, "symmetry": "B2g", "relative_intensity": null, "raman_active": true, "kinetic_energy": "Si 64%, P 36%", "motion": "stretches Si–P"}, {"frequency_cm-1": 510, "symmetry": "B1u (∥ c)", "relative_intensity": 8, "raman_active": false, "kinetic_energy": "Si 62%, P 38%", "motion": "stretches Si–P"}, {"frequency_cm-1": 512, "symmetry": "B2g", "relative_intensity": null, "raman_active": true, "kinetic_energy": "Si 62%, P 38%", "motion": "stretches Si–P"}, {"frequency_cm-1": 522, "symmetry": "B3u (∥ a)", "relative_intensity": 38, "raman_active": false, "kinetic_energy": "Si 67%, P 33%", "motion": "stretches Si–P"}, {"frequency_cm-1": 524, "symmetry": "Ag", "relative_intensity": null, "raman_active": true, "kinetic_energy": "Si 68%, P 32%", "motion": "stretches Si–P"}, {"frequency_cm-1": 543, "symmetry": "B2g", "relative_intensity": null, "raman_active": true, "kinetic_energy": "Si 62%, P 38%", "motion": "stretches Si–P"}, {"frequency_cm-1": 544, "symmetry": "B1u (∥ c)", "relative_intensity": 1, "raman_active": false, "kinetic_energy": "Si 62%, P 38%", "motion": "stretches Si–P"}]}, "structure": {"cell": {"a": 10.166, "b": 3.435, "c": 14.132}, "sites": [["Si", "4c", 0.1234, 0.25, 0.1557], ["Si", "4c", 0.1603, 0.25, 0.7692], ["P", "4c", 0.0062, 0.25, 0.884], ["P", "4c", 0.0903, 0.25, 0.6125], ["P", "4c", 0.2051, 0.25, 0.3041], ["P", "4c", 0.2935, 0.25, 0.0514]], "relaxed_in": "r²SCAN+rVV10", "starting_structure": "a calculated one from the Materials Cloud three-dimensional crystals database, as copied in the data set Massive Atomic Diversity"}, "ground_state": {"method": "r²SCAN+rVV10", "program": "dft", "energy_above_hull_meV_per_atom": 18, "magnetic_order": "none"}, "notes_on_the_results": {"notes": ["The Born charges, as means over directions and each element's atoms, are 1.52 for Si and −0.76 for P. A line's dipole needn't follow from the mean Born charges, since their principal values run from 0.36 to 2.37 for Si and from −1.73 to 0.18 for P.", "The remaining notes are on the crystal's structure and ground state.", "The crystal lies 18 meV per atom above another structure of this formula, a measured one (COD 8104412) in space group Pa-3, whose strongest bonds, judged by their lengths, form a three-dimensional network."]}, "run_times": {"this_property": ["r²SCAN+rVV10 finite-difference Γ-point phonons with their ground state (24 atoms, 32 k-points): 3.7 min on 16 vCPUs (Intel Xeon).", "r²SCAN DFPT permittivity and Born charges with their ground state (24 atoms, 32 k-points, further k-points of its own for the field's response): 90 s on 16 vCPUs (AMD EPYC).", "Together these used 83 vCPU-minutes."]}}